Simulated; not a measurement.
{"material": "Pb(111) on V-ended V₃Si(001) (A15 structure)", "family": "metal films on silicides and a germanide", "design": {"metal": "Pb(111)", "substrate": "V3Si(001):V"}, "interface": "Pb(111) on V-ended V₃Si(001) (A15 structure)", "metal_structure": "fcc", "model": "A clean film on a clean face, at 0 K. It is strained to a common cell with at least six of its atoms to a layer, and never to a smaller one or a multiple of that, even where the two lattices match, so it usually meets the face at many different sites. The work of adhesion is the work to part them, or twice the metal's surface energy if that is less. The contact angle follows from it by the Young–Dupré equation.", "method": "r²SCAN+rVV10 with PAW at 450 eV, in the DFT code. The learned potential PET-MAD searched for the face's reconstruction and the film's placing, and DFT relaxed the lowest that it found, with the ceramic's lower half held and the film's outer layers rigid. There is no dipole correction. Each material's crystal and surface energy, and an insulator's band edges, were calculated once beforehand, and aren't among this design's timed runs.", "check_against_measurements": {"summary": "No measurement of wetting was found for these crystals, so the values are unchecked. On insulating oxides and halides, the same method's changes were 0.73 J/m² off, against 0.84 for predicting none.", "properties": {}}, "warnings": ["This face's ending names its highest atoms, or an ionic crystal's highest cation, which needn't make up its whole outer plane."], "caution": "Some of these results are doubtful; see the notes after them.", "work_of_adhesion_J_per_m2": 0.93, "work_to_part_J_per_m2": 2.11, "work_to_part_before_sides_relax_J_per_m2": 2.42, "work_to_part_by_PET_MAD_J_per_m2": 1.8, "given_back_as_sides_relax_J_per_m2": {"film": 0.26, "ceramic": 0.05}, "contact_angle_degrees": 0, "metal_surface_energy_J_per_m2": 0.47, "ceramic_surface_energy_mean_of_both_faces_J_per_m2": 2.97, "first_layer_above_highest_ceramic_atom_angstrom": 1.68, "first_layer_to_nearest_ceramic_atom": {"Pb–V": {"least_angstrom": 2.82, "mean_angstrom": 2.86, "film_atoms": 12, "film_atoms_near_the_least": 12, "near_means_within_angstrom": 0.35}, "Pb–Si": {"least_angstrom": 2.92, "mean_angstrom": 3.63, "film_atoms": 12, "film_atoms_near_the_least": 6, "near_means_within_angstrom": 0.35}}, "in_the_top_angstrom_of_a_cell_of_the_bare_face": "1 V", "area_angstrom2": 130.8, "film_principal_strains": [0.0479, -0.0214], "angle_as_laid_between_film_shortest_in_plane_bond_and_face_shortest_repeat_degrees": 0.0, "k_mesh": [3, 2, 1], "crystals": ["V₃Si is indexed in Pm-3n, with a = 4.668 Å, as DFT relaxed it. It started from the Crystallography Open Database's entry 2300555, which PET-MAD relaxed first."], "structure_relaxed_by_PET_MAD": {"cell_angstrom": [[4.668, 9.337, 0.0], [-9.337, 9.337, 0.0], [0.0, 0.0, 29.774]], "elements": ["V", "V", "V", "V", "V", "V", "V", "V", "V", "V", "V", "V", "Si", "Si", "Si", "Si", "Si", "Si", "V", "V", "V", "V", "V", "V", "V", "V", "V", "V", "V", "V", "V", "V", "V", "V", "V", "V", "Si", "Si", "Si", "Si", "Si", "Si", "V", "V", "V", "V", "V", "V", "V", "V", "V", "V", "V", "V", "V", "V", "V", "V", "V", "V", "Si", "Si", "Si", "Si", "Si", "Si", "V", "V", "V", "V", "V", "V", "V", "V", "V", "V", "V", "V", "V", "V", "V", "V", "V", "V", "Si", "Si", "Si", "Si", "Si", "Si", "V", "V", "V", "V", "V", "V", "Pb", "Pb", "Pb", "Pb", "Pb", "Pb", "Pb", "Pb", "Pb", "Pb", "Pb", "Pb", "Pb", "Pb", "Pb", "Pb", "Pb", "Pb", "Pb", "Pb", "Pb", "Pb", "Pb", "Pb", "Pb", "Pb", "Pb", "Pb", "Pb", "Pb", "Pb", "Pb", "Pb", "Pb", "Pb", "Pb", "Pb", "Pb", "Pb", "Pb", "Pb", "Pb", "Pb", "Pb", "Pb", "Pb", "Pb", "Pb"], "positions_angstrom": [[-2.335, 8.184, 5.627], [-2.335, 12.852, 5.627], [-7.003, 8.184, 5.627], [-7.003, 12.852, 5.627], [2.333, 8.184, 5.627], [-2.335, 3.515, 5.627], [-2.335, 5.821, 5.628], [-2.335, 10.489, 5.628], [-2.335, 15.158, 5.628], [-7.004, 10.489, 5.628], [2.333, 5.821, 5.628], [2.333, 10.489, 5.628], [-0.001, 14.005, 5.5], [-4.669, 9.337, 5.5], [-4.669, 14.005, 5.5], [4.667, 9.337, 5.5], [-0.001, 4.668, 5.5], [-0.001, 9.337, 5.5], [-4.67, 7.003, 6.493], [-4.67, 11.671, 6.493], [-4.67, 16.34, 6.493], [-0.001, 2.334, 6.493], [-0.001, 7.003, 6.493], [-0.001, 11.671, 6.493], [-3.498, 4.668, 7.821], [-3.498, 9.337, 7.821], [-3.498, 14.005, 7.821], [-8.166, 9.337, 7.821], [1.17, 4.668, 7.821], [1.17, 9.337, 7.821], [-1.171, 4.668, 7.821], [-1.171, 9.336, 7.821], [-1.171, 14.005, 7.821], [-5.84, 9.336, 7.821], [-5.84, 14.005, 7.821], [3.497, 9.336, 7.821], [-2.335, 7.002, 7.857], [-2.335, 11.671, 7.857], [-2.335, 16.339, 7.857], [-7.003, 11.671, 7.857], [2.334, 7.002, 7.857], [2.334, 11.671, 7.857], [-4.668, 7.003, 8.978], [-4.668, 11.671, 8.978], [-4.668, 16.34, 8.978], [-0.0, 2.334, 8.978], [-0.0, 7.003, 8.978], [-0.0, 11.671, 8.978], [-2.338, 8.173, 10.162], [-2.338, 12.84, 10.151], [-7.003, 8.176, 10.151], [-7.006, 12.835, 10.171], [2.331, 8.174, 10.147], [-2.334, 3.504, 10.154], [-2.335, 5.832, 10.152], [-2.339, 10.504, 10.166], [-2.338, 15.17, 10.148], [-7.004, 10.505, 10.163], [2.332, 5.83, 10.161], [2.331, 10.502, 10.152], [-4.67, 4.667, 10.14], [-4.667, 9.339, 10.153], [-4.679, 14.004, 10.146], [-0.001, 0.003, 10.141], [0.003, 4.665, 10.15], [-0.011, 9.339, 10.146], [-4.671, 7.003, 11.393], [-4.671, 11.674, 11.405], [-4.669, 16.34, 11.389], [0.001, 2.336, 11.406], [0.0, 7.004, 11.39], [-0.001, 11.672, 11.396], [-3.562, 4.674, 12.468], [-3.562, 9.34, 12.51], [-3.542, 14.014, 12.428], [-8.236, 9.336, 12.478], [1.113, 4.676, 12.504], [1.129, 9.337, 12.428], [-1.124, 4.673, 12.447], [-1.114, 9.34, 12.506], [-1.11, 14.015, 12.462], [-5.791, 9.335, 12.46], [-5.777, 14.01, 12.508], [3.559, 9.337, 12.457], [-2.34, 6.998, 12.452], [-2.332, 11.689, 12.461], [-7.007, 7.006, 12.449], [-7.008, 11.666, 12.486], [2.339, 7.016, 12.448], [-2.336, 2.336, 12.456], [-4.697, 7.052, 13.656], [-4.663, 11.671, 13.669], [-4.657, 16.344, 13.652], [-0.016, 2.365, 13.687], [0.016, 7.024, 13.64], [0.008, 11.685, 13.666], [-4.911, 23.477, 15.352], [-2.391, 21.444, 15.503], [-2.357, 16.471, 15.531], [-9.401, 23.381, 15.29], [-7.022, 21.139, 15.474], [-4.727, 18.713, 15.303], [-4.345, 13.923, 15.329], [-11.578, 20.611, 15.435], [-4.343, 27.947, 15.308], [-2.233, 25.308, 15.438], [-0.253, 18.812, 15.434], [-7.061, 26.078, 15.398], [-5.856, 24.254, 18.406], [-3.962, 21.179, 18.626], [-2.054, 18.025, 18.52], [-9.374, 24.24, 18.419], [-7.468, 21.175, 18.654], [-5.529, 18.123, 18.378], [-3.59, 14.841, 18.417], [-10.984, 21.204, 18.605], [-9.01, 18.071, 18.482], [-7.079, 14.971, 18.557], [-0.506, 21.129, 18.628], [-7.858, 27.428, 18.417], [-6.222, 26.268, 21.414], [-4.276, 23.155, 21.414], [-2.331, 20.043, 21.414], [-0.386, 16.931, 21.414], [-7.778, 23.155, 21.414], [-5.833, 20.043, 21.414], [-3.888, 16.931, 21.414], [-1.942, 13.818, 21.414], [-9.334, 20.043, 21.414], [-7.389, 16.931, 21.414], [-5.444, 13.818, 21.414], [-3.498, 10.706, 21.414], [-5.962, 22.118, 24.274], [-4.017, 19.006, 24.274], [-2.072, 15.893, 24.274], [-9.464, 22.118, 24.274], [-7.519, 19.006, 24.274], [-5.573, 15.893, 24.274], [-3.628, 12.781, 24.274], [-11.02, 19.006, 24.274], [-4.406, 25.23, 24.274], [-2.461, 22.118, 24.274], [-0.516, 19.006, 24.274], [-7.908, 25.23, 24.274]]}, "structure_relaxed_by_DFT": {"cell_angstrom": [[4.668, 9.337, 0.0], [-9.337, 9.337, 0.0], [0.0, 0.0, 29.774]], "elements": ["V", "V", "V", "V", "V", "V", "V", "V", "V", "V", "V", "V", "Si", "Si", "Si", "Si", "Si", "Si", "V", "V", "V", "V", "V", "V", "V", "V", "V", "V", "V", "V", "V", "V", "V", "V", "V", "V", "Si", "Si", "Si", "Si", "Si", "Si", "V", "V", "V", "V", "V", "V", "V", "V", "V", "V", "V", "V", "V", "V", "V", "V", "V", "V", "Si", "Si", "Si", "Si", "Si", "Si", "V", "V", "V", "V", "V", "V", "V", "V", "V", "V", "V", "V", "V", "V", "V", "V", "V", "V", "Si", "Si", "Si", "Si", "Si", "Si", "V", "V", "V", "V", "V", "V", "Pb", "Pb", "Pb", "Pb", "Pb", "Pb", "Pb", "Pb", "Pb", "Pb", "Pb", "Pb", "Pb", "Pb", "Pb", "Pb", "Pb", "Pb", "Pb", "Pb", "Pb", "Pb", "Pb", "Pb", "Pb", "Pb", "Pb", "Pb", "Pb", "Pb", "Pb", "Pb", "Pb", "Pb", "Pb", "Pb", "Pb", "Pb", "Pb", "Pb", "Pb", "Pb", "Pb", "Pb", "Pb", "Pb", "Pb", "Pb"], "positions_angstrom": [[-2.335, 8.184, 5.627], [-2.335, 12.852, 5.627], [-7.003, 8.184, 5.627], [-7.003, 12.852, 5.627], [2.333, 8.184, 5.627], [-2.335, 3.515, 5.627], [-2.335, 5.821, 5.628], [-2.335, 10.489, 5.628], [-2.335, 15.158, 5.628], [-7.004, 10.489, 5.628], [2.333, 5.821, 5.628], [2.333, 10.489, 5.628], [-0.001, 14.005, 5.5], [-4.669, 9.337, 5.5], [-4.669, 14.005, 5.5], [4.667, 9.337, 5.5], [-0.001, 4.668, 5.5], [-0.001, 9.337, 5.5], [-4.67, 7.003, 6.493], [-4.67, 11.671, 6.493], [-4.67, 16.34, 6.493], [-0.001, 2.334, 6.493], [-0.001, 7.003, 6.493], [-0.001, 11.671, 6.493], [-3.498, 4.668, 7.821], [-3.498, 9.337, 7.821], [-3.498, 14.005, 7.821], [-8.166, 9.337, 7.821], [1.17, 4.668, 7.821], [1.17, 9.337, 7.821], [-1.171, 4.668, 7.821], [-1.171, 9.336, 7.821], [-1.171, 14.005, 7.821], [-5.84, 9.336, 7.821], [-5.84, 14.005, 7.821], [3.497, 9.336, 7.821], [-2.335, 7.002, 7.857], [-2.335, 11.671, 7.857], [-2.335, 16.339, 7.857], [-7.003, 11.671, 7.857], [2.334, 7.002, 7.857], [2.334, 11.671, 7.857], [-4.668, 7.003, 8.978], [-4.668, 11.671, 8.978], [-4.668, 16.34, 8.978], [0.0, 2.334, 8.978], [0.0, 7.003, 8.978], [0.0, 11.671, 8.978], [-2.335, 8.166, 10.136], [-2.336, 12.833, 10.132], [-6.997, 8.167, 10.127], [-7.001, 12.83, 10.144], [2.334, 8.168, 10.126], [-2.328, 3.499, 10.127], [-2.332, 5.842, 10.129], [-2.338, 10.51, 10.137], [-2.339, 15.175, 10.125], [-7.0, 10.514, 10.137], [2.333, 5.841, 10.136], [2.333, 10.51, 10.128], [-4.668, 4.665, 10.134], [-4.664, 9.335, 10.145], [-4.676, 14.006, 10.142], [0.004, 0.002, 10.134], [0.008, 4.664, 10.146], [-0.007, 9.341, 10.14], [-4.671, 6.988, 11.363], [-4.67, 11.673, 11.376], [-4.666, 16.348, 11.36], [0.004, 2.322, 11.375], [0.001, 7.006, 11.364], [0.005, 11.68, 11.369], [-3.54, 4.667, 12.457], [-3.558, 9.326, 12.501], [-3.541, 14.006, 12.437], [-8.219, 9.336, 12.472], [1.111, 4.663, 12.518], [1.134, 9.339, 12.434], [-1.122, 4.678, 12.449], [-1.12, 9.346, 12.5], [-1.124, 14.012, 12.459], [-5.786, 9.336, 12.463], [-5.776, 14.021, 12.518], [3.546, 9.34, 12.446], [-2.336, 7.002, 12.407], [-2.332, 11.676, 12.416], [-7.003, 7.005, 12.398], [-7.001, 11.67, 12.437], [2.338, 7.01, 12.402], [-2.326, 2.339, 12.407], [-4.688, 7.043, 13.624], [-4.672, 11.681, 13.646], [-4.645, 16.328, 13.623], [0.004, 2.363, 13.654], [0.001, 7.004, 13.615], [0.024, 11.67, 13.637], [-4.851, 23.402, 15.316], [-2.379, 21.283, 15.444], [-2.323, 16.372, 15.406], [-9.329, 23.343, 15.239], [-6.984, 21.007, 15.414], [-4.659, 18.688, 15.259], [-4.454, 13.956, 15.305], [-11.618, 20.75, 15.344], [-4.468, 27.97, 15.248], [-2.277, 25.415, 15.311], [-0.184, 18.75, 15.33], [-7.054, 25.93, 15.344], [-5.931, 24.241, 18.308], [-4.008, 21.132, 18.518], [-2.055, 17.997, 18.302], [-9.468, 24.211, 18.319], [-7.501, 21.168, 18.558], [-5.58, 18.048, 18.272], [-3.653, 14.885, 18.361], [-10.998, 21.138, 18.541], [-9.066, 18.044, 18.356], [-7.14, 14.896, 18.362], [-0.546, 21.167, 18.503], [-7.928, 27.36, 18.257], [-6.207, 26.272, 21.207], [-4.262, 23.16, 21.207], [-2.317, 20.047, 21.207], [-0.372, 16.935, 21.207], [-7.763, 23.16, 21.207], [-5.818, 20.047, 21.207], [-3.873, 16.935, 21.207], [-1.928, 13.823, 21.207], [-9.32, 20.047, 21.207], [-7.374, 16.935, 21.207], [-5.429, 13.823, 21.207], [-3.484, 10.711, 21.207], [-5.948, 22.122, 24.067], [-4.003, 19.01, 24.067], [-2.058, 15.898, 24.067], [-9.449, 22.122, 24.067], [-7.504, 19.01, 24.067], [-5.559, 15.898, 24.067], [-3.614, 12.785, 24.067], [-11.005, 19.01, 24.067], [-4.392, 25.234, 24.067], [-2.447, 22.122, 24.067], [-0.501, 19.01, 24.067], [-7.893, 25.234, 24.067]]}, "work_of_adhesion_is_capped": "The calculated work to part is larger than the metal's own work of cohesion, so the work of adhesion is the latter. The work to part is the interface's, and a margin of under about 0.1 J/m² doesn't settle which would break first.", "notes_on_the_results": {"warnings": ["The first layer's atoms have moved sideways against one another by 1.2 Å in rms, so that layer has turned or rearranged under the rest of the film, and the results are for that structure. In PET-MAD this placing takes 1.80 J/m² to part, against a median of 1.80 for all 16.", "Relaxed from where they part, the two sides would give 2.22 J/m². The work to part is less, since a side lies lower when it's relaxed as it was first made."]}, "run_times": ["search of a film's placings with PET-MAD (144 atoms): 241 s on 16 vCPUs (AMD EPYC).", "r²SCAN+rVV10 relaxation of a slab, 5 runs (48 to 144 atoms): 46 to 348 s each on 16 vCPUs (AMD EPYC, Intel Xeon)."]}